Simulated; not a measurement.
{"formula": "Cs3RbF", "space_group": "P2_1/c", "property": "electric field gradients and quadrupole couplings", "method": {"name": "r²SCAN+rVV10", "program": "dft", "known_error": "In our tests on 74 crystals, 83 quadrupole couplings of various elements lay typically 10% from the measured ones, and within 25% four times in five, though small ones can be far off."}, "notes": ["The gradients are for atoms at rest. Vzz is the tensor's principal value of largest size. A coupling is the size of eQVzz/h, for the isotope's tabulated quadrupole moment Q (Stone, IAEA, INDC(NDS)-0833, 2021). A site's number counts its element's sites in the structure's order."], "caution": "Some of these results are doubtful; see the notes after them.", "values": {"sites": {"Cs1": {"Vzz_1e21_V_per_m2": 10.0, "asymmetry": 0.64, "isotope": "133Cs", "quadrupole_coupling_size_MHz": 0.833, "highest_NQR_line_MHz": 0.171}, "Cs2": {"Vzz_1e21_V_per_m2": -10.7, "asymmetry": 0.03, "isotope": "133Cs", "quadrupole_coupling_size_MHz": 0.885, "highest_NQR_line_MHz": 0.19}, "Cs3": {"Vzz_1e21_V_per_m2": -10.6, "asymmetry": 0.09, "isotope": "133Cs", "quadrupole_coupling_size_MHz": 0.883, "highest_NQR_line_MHz": 0.189}, "Rb": {"Vzz_1e21_V_per_m2": -0.2, "asymmetry": 0.99, "isotope": "87Rb", "quadrupole_coupling_size_MHz": 0.633, "highest_NQR_line_MHz": 0.364}, "F": {"Vzz_1e21_V_per_m2": -0.19, "asymmetry": 0.88}}}, "structure": {"cell": {"a": 9.154, "b": 10.514, "c": 17.306, "beta": 98.4}, "sites": [["Cs", "4e", 0.1048, 0.1042, 0.0988], ["Cs", "4e", 0.1104, 0.6647, 0.1148], ["Cs", "4e", 0.3197, 0.1226, 0.8746], ["Rb", "4e", 0.3978, 0.6159, 0.8712], ["F", "4e", 0.0553, 0.123, 0.9346]], "relaxed_in": "r²SCAN+rVV10", "starting_structure": "a calculated one from the Alexandria database"}, "ground_state": {"method": "r²SCAN+rVV10", "program": "dft", "energy_above_hull_meV_per_atom": 41, "magnetic_order": "none"}, "notes_on_the_results": {"notes": ["At Rb, a coarser mesh of k-points changes the gradient by 15%.", "At Cs1, Cs2, Cs3 and F, a coarser mesh of k-points may change the gradient by up to a quarter, or by 0.04 × 10²¹ V/m² where it is small.", "Where the asymmetry is near 1, Vzz's sign and axis say little."]}, "run_times": {"this_property": ["r²SCAN+rVV10 single point with electric field gradients, 2 runs (20 atoms): 82 s (75 k-points) and 85 s (108 k-points) on 16 vCPUs (Intel Xeon)."]}}